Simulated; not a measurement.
{"material": "amorphous Si₈₇B₁₃ oxide", "family": "silicate glasses and oxynitrides", "design": {"base": "Si", "second": "B", "second_percent": 13, "third": null, "third_percent": 0, "fourth": null, "fourth_percent": 0, "nitrogen": 0}, "nominal_atomic_percent": {"B": 4.43, "O": 65.93, "Si": 29.64}, "method": "One cell of this glass, which learned potentials quenched from the melt and DFT then relaxed. One cell's values scatter about the glass's. Springs kept the hot anions from pairing. So fast a quench leaves more disorder than a real glass has, and the composition may really crystallise or unmix. VASP then calculated the cells in r²SCAN+rVV10 at one k-point, without spin. A cell counts as relaxed if no force is over 0.15 eV/Å. A learned potential proposes how the ions follow a strain or a field, and directions in which it slides are pinned. That can leave one cell's modulus a fifth too high. The moduli are Voigt's averages, an upper bound. Neighbours are counted within 1.32 times the cation's usual distance to its three nearest anions, and their means are over the cations. The mean bond length averages each kind of bond's median. The formation energy is from the elements' crystals and molecules, whose runs had their own cutoff and k-meshes, with no correction. The electrons' responses are plain r²SCAN's. The spectrum is of independent electrons on a finer mesh, with the empty bands raised by HSE06's shift. Tauc's line is fitted where α is 30,000 to 200,000 per cm, and no gap is given where it ends well below the cells' lowest transitions. The index is at 633 nm, from ε∞ in a finite field, with that spectrum's dispersion.", "check_against_measurements": {"summary": "Against measurements on dense films and bulk glasses of oxides and oxynitrides, this method's mean error, and its root-mean-square error in a change, were: density 1% low and 5% (45 cases); Young's modulus 18% low and 21% (29 cases); index 1% high and 3% (34 cases); dielectric constant κ 3% low and 37% (76 cases); Tauc gap 13% low and 23% (31 cases, and 1 with no value). Over amorphous materials of all sorts, they were 1% high and 2% for 50 bond lengths, and 1% high and 13% for 53 coordination numbers. No formation energy or thermal conductivity was compared.", "properties": {"density": {"bar": "met", "least_change_taken_as_resolved": "12%"}, "Young's modulus": {"bar": "missed, with an error in a change of 21% (23% among films), against a bar of 11% and 64% for predicting no change", "least_change_taken_as_resolved": "26%"}, "refractive index": {"bar": "missed, with an error in a change of 4.1% among films, against a bar of 3.5% and 19% for predicting no change", "least_change_taken_as_resolved": "7%"}, "dielectric constant κ": {"bar": "missed, with an error in a change of 37% (45% among films), against a bar of 15% and 90% for predicting no change", "least_change_taken_as_resolved": "57%"}, "Tauc gap": {"bar": "missed, with an error in a change of 23%, against a bar of 9% and 39% for predicting no change", "least_change_taken_as_resolved": "26%"}, "mean bond length": {"bar": "missed, with an error in a change of 2.7% among films, against a bar of 2% and 22% for predicting no change", "least_change_taken_as_resolved": "4%"}, "mean coordination number": {"bar": "missed, with an error in a change of 13% (15% among films), against a bar of 10% and 69% for predicting no change", "least_change_taken_as_resolved": "17%"}}}, "caution": "Some of these results are doubtful; see the notes after them.", "atoms_in_the_cell": {"B": 4, "O": 66, "Si": 30}, "density_g_per_cm3": 2.131, "youngs_modulus_gpa": 69.609, "mean_coordination": 3.853, "mean_bond_length_angstrom": 1.599, "formation_energy_ev_per_atom": -2.925, "bulk_modulus_gpa": 41.065, "shear_modulus_gpa": 28.587, "failures": [], "structure_from_the_learned_potential": {"cubic_cell_side_angstrom": 11.475, "positions_angstrom": {"B": [[7.957, 1.036, 6.704], [8.02, 8.829, 8.263], [4.739, 2.062, 7.925], [2.077, 6.626, 0.577]], "O": [[6.881, 6.572, 3.844], [7.454, 7.717, 8.762], [2.852, 3.465, 0.889], [2.341, 11.073, 1.337], [7.796, 11.452, 5.839], [1.892, 2.497, 5.731], [4.042, 2.807, 4.368], [11.401, 8.037, 3.702], [8.025, 5.114, 7.893], [0.19, 3.293, 1.288], [11.444, 0.797, 1.978], [2.131, 1.305, 3.344], [8.711, 4.291, 4.873], [10.617, 9.902, 5.462], [5.026, 10.779, 1.21], [10.233, 10.728, 8.044], [7.729, 11.29, 1.195], [5.261, 3.43, 11.23], [7.911, 8.258, 11.334], [6.944, 1.423, 10.91], [8.8, 8.772, 7.14], [3.804, 1.218, 11.369], [7.854, 9.985, 8.952], [7.389, 9.064, 4.726], [2.707, 4.565, 7.23], [5.579, 2.586, 8.834], [5.425, 4.65, 2.817], [4.071, 10.816, 7.965], [3.307, 6.096, 9.39], [6.638, 2.72, 4.091], [9.141, 7.734, 2.212], [1.042, 3.554, 10.403], [4.507, 8.376, 8.907], [6.991, 6.985, 6.315], [0.799, 5.532, 8.761], [4.933, 2.214, 2.036], [0.735, 2.992, 7.962], [8.023, 2.306, 6.279], [5.444, 10.358, 5.804], [6.365, 4.4, 6.076], [6.842, 6.538, 1.35], [9.343, 1.89, 0.801], [8.546, 5.986, 10.32], [6.798, 9.051, 2.073], [10.375, 5.578, 3.204], [8.06, 4.571, 2.417], [10.012, 2.879, 3.109], [5.303, 1.305, 6.923], [3.369, 2.209, 7.97], [2.21, 7.071, 7.157], [11.352, 8.392, 7.47], [2.079, 9.343, 8.401], [3.349, 0.372, 5.467], [1.592, 9.061, 5.648], [8.214, 0.911, 8.039], [5.851, 6.662, 10.399], [7.658, 3.638, 10.015], [9.211, 0.184, 10.387], [10.116, 4.102, 9.24], [3.503, 10.264, 10.508], [0.945, 10.417, 3.503], [5.388, 5.922, 7.974], [6.44, 11.177, 3.491], [1.323, 5.559, 0.652], [9.209, 7.25, 4.818], [2.732, 7.654, 0.545]], "Si": [[4.771, 6.799, 9.195], [8.623, 4.709, 9.333], [1.379, 3.932, 0.444], [2.874, 1.729, 4.704], [6.799, 10.534, 4.942], [4.197, 2.593, 0.64], [8.915, 11.209, 8.873], [2.279, 5.817, 8.152], [10.06, 7.166, 3.447], [1.465, 8.49, 7.173], [6.7, 5.621, 7.1], [0.236, 4.045, 9.093], [9.344, 4.325, 3.385], [6.458, 10.62, 1.956], [7.409, 7.144, 10.276], [3.669, 11.142, 0.384], [2.181, 3.036, 7.22], [7.419, 3.42, 5.331], [4.489, 11.414, 6.534], [0.403, 9.347, 4.561], [7.72, 7.915, 1.431], [3.55, 9.685, 8.999], [5.256, 3.107, 3.344], [8.313, 0.844, 0.097], [6.767, 5.54, 2.61], [1.362, 0.138, 2.516], [7.619, 7.493, 4.949], [10.251, 9.478, 6.992], [6.351, 2.764, 10.228], [10.611, 2.17, 1.776]]}}, "structure_relaxed_by_dft": {"cubic_cell_side_angstrom": 11.48, "positions_angstrom": {"B": [[7.958, 1.036, 6.705], [8.017, 8.824, 8.267], [4.748, 2.063, 7.926], [2.097, 6.647, 0.593]], "O": [[6.901, 6.576, 3.834], [7.454, 7.711, 8.771], [2.844, 3.44, 0.901], [2.345, 11.083, 1.334], [7.808, 11.45, 5.843], [1.889, 2.5, 5.732], [4.045, 2.808, 4.373], [11.406, 8.045, 3.695], [8.03, 5.115, 7.896], [0.174, 3.317, 1.282], [11.458, 0.812, 1.97], [2.136, 1.304, 3.346], [8.7, 4.304, 4.869], [10.62, 9.9, 5.463], [5.027, 10.778, 1.217], [10.218, 10.73, 8.044], [7.73, 11.292, 1.199], [5.258, 3.442, 11.24], [7.915, 8.262, 11.337], [6.944, 1.435, 10.932], [8.804, 8.762, 7.145], [3.826, 1.214, 11.37], [7.842, 9.985, 8.95], [7.397, 9.065, 4.732], [2.71, 4.563, 7.237], [5.577, 2.571, 8.853], [5.427, 4.651, 2.822], [4.084, 10.819, 7.966], [3.304, 6.096, 9.393], [6.642, 2.717, 4.09], [9.142, 7.731, 2.216], [1.051, 3.585, 10.412], [4.511, 8.378, 8.909], [6.992, 6.976, 6.313], [0.792, 5.535, 8.744], [4.941, 2.212, 2.038], [0.74, 2.984, 7.978], [8.035, 2.305, 6.274], [5.452, 10.364, 5.806], [6.36, 4.388, 6.086], [6.841, 6.539, 1.34], [9.345, 1.893, 0.804], [8.552, 5.989, 10.328], [6.799, 9.051, 2.073], [10.379, 5.579, 3.206], [8.061, 4.57, 2.406], [10.012, 2.878, 3.116], [5.317, 1.308, 6.919], [3.376, 2.21, 7.963], [2.213, 7.076, 7.158], [11.36, 8.399, 7.474], [2.088, 9.351, 8.398], [3.356, 0.378, 5.473], [1.593, 9.069, 5.645], [8.194, 0.912, 8.047], [5.848, 6.66, 10.408], [7.654, 3.647, 10.017], [9.2, 0.182, 10.392], [10.121, 4.102, 9.248], [3.511, 10.268, 10.51], [0.938, 10.429, 3.499], [5.391, 5.921, 7.983], [6.445, 11.178, 3.495], [1.361, 5.571, 0.673], [9.218, 7.25, 4.825], [2.742, 7.681, 0.543]], "Si": [[4.771, 6.799, 9.2], [8.628, 4.711, 9.338], [1.382, 3.944, 0.455], [2.875, 1.733, 4.707], [6.809, 10.536, 4.946], [4.201, 2.591, 0.643], [8.9, 11.214, 8.877], [2.278, 5.819, 8.151], [10.066, 7.165, 3.451], [1.469, 8.497, 7.171], [6.701, 5.616, 7.103], [0.237, 4.048, 9.096], [9.343, 4.327, 3.384], [6.46, 10.621, 1.962], [7.408, 7.141, 10.286], [3.676, 11.145, 0.383], [2.181, 3.034, 7.225], [7.42, 3.417, 5.335], [4.499, 11.421, 6.535], [0.404, 9.355, 4.557], [7.722, 7.917, 1.43], [3.559, 9.691, 9.0], [5.259, 3.107, 3.348], [8.313, 0.847, 0.105], [6.767, 5.543, 2.603], [1.364, 0.144, 2.512], [7.625, 7.495, 4.952], [10.249, 9.477, 6.994], [6.351, 2.77, 10.239], [10.614, 2.181, 1.776]]}}, "notes_on_the_results": {"known_limit": "Over the 6 cells of amorphous Si₈₇B₁₃ oxide, 2 of the 26 B atoms have only two neighbours. The learned potential's fast quench often leaves such atoms, so boron's coordination here, and the properties that depend on it, needn't be a real glass's."}, "run_times": ["melt and quench on the learned potential PET-MAD-S 1.6 (with VASP's single points, to correct its pressure), 5 runs (97 to 102 atoms): 2,701 to 5,239 s each on 4 vCPUs (AMD EPYC, Intel Xeon).", "r²SCAN+rVV10 relaxation in VASP, 6 runs (97 to 102 atoms): 236 to 524 s each on 16 vCPUs (AMD EPYC, Intel Xeon).", "r²SCAN response to a field in VASP, 4 runs (97 to 102 atoms): 847 to 1,665 s each on 16 vCPUs (AMD EPYC, Intel Xeon).", "r²SCAN response to a field in VASP (again, by damped steps, as the Born charges had missed their sum rule), 4 runs (97 to 102 atoms): 1,022 to 1,862 s each on 16 vCPUs (AMD EPYC, Intel Xeon).", "r²SCAN+rVV10 force constants in VASP, 4 runs (97 to 102 atoms): 443 to 650 s each on 16 vCPUs (AMD EPYC).", "r²SCAN+rVV10 elastic constants in VASP, 6 runs (97 to 102 atoms): 584 to 1,221 s each on 16 vCPUs (AMD EPYC, Intel Xeon).", "HSE06 levels in VASP, 4 runs (97 to 102 atoms): 112 to 153 s each on 16 vCPUs (AMD EPYC, Intel Xeon).", "r²SCAN optical spectrum in VASP, 4 runs (97 to 102 atoms): 346 to 620 s each on 16 vCPUs (AMD EPYC, Intel Xeon).", "melt and quench on the learned potential PET-MAD-S 1.6 (97 atoms): 2,787 s on 4 vCPUs (Intel Xeon)."]}